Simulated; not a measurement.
{"guest": "S", "face": "Ni(100)", "about": "S on the face and between the atoms under it. That bears on whether it gathers at the face of a growing film of Ni, or is buried in it.", "coverage": "1 S atom in the cell, or 1.8 on each nm²", "method": "Plane-wave PAW DFT in VASP 6.6.1, with its usual datasets at 450 eV. rev-vdW-DF2 made the structures, from the proposals of the learned potential PET-MAD. RPBE, BEEF-vdW and r²SCAN+rVV10 are single points on those, with all lengths scaled to each one's own lattice. The face is an ideal one, in a small cell with no other defect, and energies are electronic unless they say otherwise. The slab is Ni63, 10.4 Å thick with its lowest 18 atoms held, in a cell of 0.55 nm² by 24 Å. Its k-mesh is 3×3 for structures and 5×5 for energies, which are extrapolated from a Gaussian smearing of 0.2 eV, and have a dipole correction. The slab is a ferromagnet in every run, and rev-vdW-DF2's nonlocal term has its form for spin. Against rev-vdW-DF2's, lengths are +1.8% in RPBE, +1.2% in BEEF-vdW, -0.6% in r²SCAN+rVV10. A depth is measured from the surface that a ball of radius 4 Å traces as it rolls over the film's nuclei. An atom is on the face where that is negative, shallow down to 2.15 Å, and deep from there to 4.3 Å.", "search": "PET-MAD relaxed 43 starts of the atom, on the face and under it, and found 3 minima that leave the other atoms on their sites. DFT relaxed the lowest few of each zone, and also started in up to three shallow holes where PET-MAD has no minimum. A zone's state is the lowest that ended there. Any structure in which whole planes of the film had slid was set aside, even if lower, since these values are for the unfaulted film. PET-MAD then tried 6 bands between near minima, and 48 pushes of the atom. A top is the highest saddle that DFT converged on the lowest route that was found between two states, and was followed down on both sides. A route may begin at any site on the face whose depth is less than −0.8 Å, since moves along the face are taken to be easier. A lower state or route may exist, and a hop this near the face needn't have the bulk's barrier. Last, as a test, each buried state with a film atom over 0.6 Å off its clean site was shaken at random, by about 0.08 Å an atom, and relaxed again. One such shake can miss an unstable state.", "known_errors": ["Our check against measurements, mostly quoted ones, had only lone atoms in pure metals, with no halogen and only two on a lattice site. It added the interstitials' zero-point energies. For the deepest H's energy against the enthalpy of solution in the bulk, in 14 cases (H), rev-vdW-DF2 was off by a mean 0.11 eV (24% of their mean size), and by 21% in the changes between them, which met our mark. The first figure is 42% in RPBE, 52% in BEEF-vdW and 23% in r²SCAN+rVV10. For the face's state against the deepest, beside the enthalpy of segregation, in 15 cases (C, S, Si and H), rev-vdW-DF2 was off by a mean 0.29 eV (23% of their mean size), and by 56% in the changes between them, which missed our mark. The first figure is 25% in RPBE, 25% in BEEF-vdW and 30% in r²SCAN+rVV10. Those on a lattice site were off by 0.70 eV (50%) and 0.75 eV (79%), against measurements that we had marked beforehand as weak.", "For the barriers against measured ones, most of which are of diffusion in the bulk and were set beside the inner hop's, in 15 cases (C, H, N and O), rev-vdW-DF2 was off by a mean 0.24 eV (18% of their mean size), and by 34% in the changes between them, which missed our mark. The first figure is 17% in RPBE, 19% in BEEF-vdW and 19% in r²SCAN+rVV10.", "In random samples, the differences between a case's states and tops moved by a mean 0.01 eV (1% of their mean size) and at most 0.10 eV, in 174 cases, with two more k-points each way in rev-vdW-DF2. Lone atoms' formation energies then moved by a mean 0.01 eV (1% of their mean size) and at most 0.14 eV, in 171 cases. The Bader charges' grid wasn't tested.", "Our DFT code, a second code with its own datasets, differed on the energies between states and tops by a mean 0.02 eV (1% of their mean size) and at most 0.14 eV, in 122 cases, and in r²SCAN+rVV10 by a mean 0.02 eV (1% of their mean size) and at most 0.15 eV, in 122 cases. It didn't repeat the formation energies.", "On lattice sites, a larger slab moved those differences in rev-vdW-DF2 by a mean 0.11 eV (13% of their mean size) and at most 0.53 eV, in 18 cases, and the formation energies by a mean 0.09 eV (5% of their mean size) and at most 0.59 eV, in 20 cases.", "Between the atoms, a larger slab moved those differences in rev-vdW-DF2 by a mean 0.08 eV (4% of their mean size) and at most 0.37 eV, in 9 cases, and the formation energies by a mean 0.05 eV (4% of their mean size) and at most 0.20 eV, in 9 cases.", "With three times the starts, on the same potential, 1 of 119 states and 1 of 15 tops were new or over 0.05 eV lower."], "states": {"on the face": {"formation_energy_eV": {"from": "H2S less H2, in the gas", "rev-vdW-DF2": -2.81, "RPBE": -2.24, "BEEF-vdW": -2.49, "r²SCAN+rVV10": -2.93, "range": "0.69 eV, 26% of their mean size", "signs": "agree"}, "in_rev-vdW-DF2": {"depth_Å": -1.68, "height_over_the_clean_face's_outermost_atoms_Å": 1.34, "nearest_neighbours_Å": {"Ni": [2.19, 2.19, 2.19, 2.19]}, "bader_charge_e": -0.45, "largest_move_of_a_film_atom_Å": 0.07, "strain_energy_of_the_film_without_its_guests_on_the_structures_mesh_eV": 0.08, "change_of_the_cell's_moment_μB": -1.2, "wavenumbers_cm-1": "239 247 283", "it_and_its_neighbours_Å": "S 0.00 0.00 1.34; Ni -1.26 1.26 0.06; Ni -1.26 -1.26 0.06; Ni 1.26 1.26 0.06; Ni 1.26 -1.26 0.06"}}, "shallow": "No minimum was found that leaves the other atoms on their sites. DFT's starts there ended 1 on the face and 1 deep.", "deep": {"formation_energy_eV": {"from": "H2S less H2, in the gas", "rev-vdW-DF2": 1.24, "RPBE": 1.75, "BEEF-vdW": 1.49, "r²SCAN+rVV10": 1.46, "range": "0.51 eV, 34% of their mean size", "signs": "agree"}, "energy_over_that_on_the_face_eV": {"rev-vdW-DF2": 4.06, "RPBE": 3.99, "BEEF-vdW": 3.98, "r²SCAN+rVV10": 4.39, "range": "0.41 eV, 10% of their mean size", "signs": "agree"}, "in_rev-vdW-DF2": {"depth_Å": 2.21, "height_over_the_clean_face's_outermost_atoms_Å": -2.38, "nearest_neighbours_Å": {"Ni": [2.05, 2.13, 2.13, 2.13, 2.13, 2.48, 2.48, 2.48, 2.49]}, "bader_charge_e": -0.49, "largest_move_of_a_film_atom_Å": 1.36, "strain_energy_of_the_film_without_its_guests_on_the_structures_mesh_eV": 2.65, "change_of_the_cell's_moment_μB": -2.2, "wavenumbers_cm-1": "272 278 402", "it_and_its_neighbours_Å": "S 0.00 0.00 -2.38; Ni 0.00 0.01 -0.33; Ni 1.29 -1.29 -3.49; Ni -1.29 -1.29 -3.48; Ni -1.29 1.29 -3.48; Ni 1.29 1.29 -3.48; Ni 0.00 -2.34 -1.57; Ni 2.34 0.00 -1.56; Ni -2.35 0.00 -1.56; Ni 0.00 2.35 -1.56"}}}, "barriers": {"rates": "By transition-state theory for one atom, at kT/h over the highest in free energy of the top and the two states, with no tunnelling or count of equivalent paths. Only that atom vibrates, harmonically and as in rev-vdW-DF2, with modes under 50 cm⁻¹ raised to that. At a top it has the two modes across its own motion.", "°C": [200, 300, 400], "from the face to the deep state": {"route": "PET-MAD's route has 5 saddles, of which DFT tried the highest 4.", "inward": {"barrier_eV": {"rev-vdW-DF2": 4.07, "RPBE": 4.0, "BEEF-vdW": 3.98, "r²SCAN+rVV10": 4.39, "range": "0.41 eV, 10% of their mean size"}, "rev-vdW-DF2_zero_point_change_to_the_top_eV": -0.01, "rev-vdW-DF2_prefactor_at_300_°C_per_s": "4.0e+12", "log10_rate_constant_per_s": {"rev-vdW-DF2": [-30.7, -23.1, -17.8], "RPBE": [-30.0, -22.5, -17.3], "BEEF-vdW": [-29.8, -22.4, -17.2], "r²SCAN+rVV10": [-34.1, -25.9, -20.2], "range": [4.3, 3.5, 3.0]}}, "outward": {"rev-vdW-DF2_zero_point_change_to_the_top_eV": -0.02, "rev-vdW-DF2_prefactor_at_300_°C_per_s": "5.9e+12"}, "top_in_rev-vdW-DF2": {"depth_Å": 2.22, "height_over_the_clean_face's_outermost_atoms_Å": -2.36, "nearest_neighbours_Å": {"Ni": [2.05, 2.12, 2.14, 2.14, 2.16, 2.4, 2.4]}, "bader_charge_e": -0.48, "largest_move_of_a_film_atom_Å": 1.38, "strain_energy_of_the_film_without_its_guests_on_the_structures_mesh_eV": 2.68, "change_of_the_cell's_moment_μB": -2.1, "wavenumbers_cm-1": "277 403", "it_and_its_neighbours_Å": "S 0.00 0.00 -2.36; Ni -0.24 0.25 -0.34; Ni 1.26 -1.25 -3.52; Ni -1.34 -1.24 -3.48; Ni 1.24 1.34 -3.48; Ni -1.32 1.32 -3.44; Ni -0.05 -2.27 -1.59; Ni 2.27 0.05 -1.58"}, "minima_on_its_two_sides_in_rev-vdW-DF2": {"outer": {"is": "with one of the film's atoms moved by over 1.5 Å", "depth_Å": 1.8, "eV_against_the_top_on_the_structures_mesh": -0.34}, "inner": {"is": "deep", "depth_Å": 2.2, "eV_against_the_top_on_the_structures_mesh": -0.01}}}}, "doubts": ["Some of these results are doubtful; see the notes after them."], "notes_on_the_results": {"doubts": ["The deep state has one of the film's atoms 1.4 Å off its site, so its energy includes that rearrangement.", "The top before the deep state is mainly a motion of other atoms than the one that goes in, so its prefactors are rough."]}, "run_times": ["rev-vdW-DF2 single points on a crystal at several volumes in VASP (1 atoms): 356 s on 16 vCPUs (AMD EPYC).", "RPBE single points on a crystal at several volumes in VASP (1 atoms): 41 s on 16 vCPUs (AMD EPYC).", "BEEF-vdW single points on a crystal at several volumes in VASP (1 atoms): 380 s on 16 vCPUs (AMD EPYC).", "r²SCAN+rVV10 single points on a crystal at several volumes in VASP (1 atoms): 106 s on 16 vCPUs (AMD EPYC).", "a search with the learned potential PET-MAD, 5 runs (63 to 64 atoms): 22 to 2,736 s each on 16 vCPUs (AMD EPYC, Intel Xeon).", "rev-vdW-DF2 relaxation of a slab in VASP, with the learned potential PET-MAD choosing the steps, 8 runs (63 to 64 atoms): 1,284 to 14,464 s each on 16 vCPUs (AMD EPYC, Intel Xeon).", "rev-vdW-DF2 single point on a slab in VASP, with Bader's charges by critic2, 4 runs (63 to 64 atoms): 2,987 to 3,516 s each on 16 vCPUs (AMD EPYC, Intel Xeon).", "RPBE, BEEF-vdW and r²SCAN+rVV10 single points on a slab in VASP, 4 runs (63 to 64 atoms): 15,541 to 23,715 s each on 16 vCPUs (AMD EPYC, Intel Xeon).", "rev-vdW-DF2 test for spin, force constants of a guest, and single point without it in VASP, 3 runs (64 atoms): 2,663 to 4,870 s each on 16 vCPUs (AMD EPYC, Intel Xeon).", "rev-vdW-DF2 search for a saddle in VASP, with the learned potential PET-MAD choosing the steps, 5 runs (64 atoms): 4,355 to 9,281 s each on 16 vCPUs (AMD EPYC, Intel Xeon).", "rev-vdW-DF2 relaxations from a saddle's two sides in VASP, with the learned potential PET-MAD choosing the steps (64 atoms): 12,101 s on 16 vCPUs (AMD EPYC).", "rev-vdW-DF2 relaxation of a molecule, and its single points in four functionals, in VASP, 2 runs (2 to 3 atoms): 132 to 206 s each on 16 vCPUs (AMD EPYC)."]}